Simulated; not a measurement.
{"step": "Hf(NH3)F2* → Hf(NH2)F2* + H*", "face": "HfN(100)", "about": "Part of a network of reactions for the thermal atomic layer deposition of HfN on itself. The slab was cut from the crystal at rev-vdW-DF2's lattice (a = 4.529 Å), and is 6.9 Å thick, with its lowest 50% of atoms held and Hf and N outermost. In rev-vdW-DF2 it had the lowest surface energy of 6 endings with the film's own formula, of 6 low-index faces that aren't polar, each in its smallest cell. In rev-vdW-DF2's tests of this slab with Cl, CO and an adatom, a finer k-mesh than the energies' moved an energy of adsorption by up to 0.02 eV (1.1%), a wider cell (where the site was the same) by 0.01 eV (0.6%), and more held layers by 0.07 eV (3.0%), where the percentages are of those energies' mean size. Its low work function can bring the program's warning of density in the vacuum, but 7.5 Å more vacuum moved the energies of NH₃, NH₂ and Br by at most 0.001 eV (0.1% of their binding). Vibrations are taken on a rigid slab, so by the reduced mass the stretch of a bond to one of its N, other than H's, can be a quarter or more too low.", "method": "Plane-wave PAW DFT in our DFT code. rev-vdW-DF2 made the structures and vibrations, from starts that learned potentials proposed, and r²SCAN+rVV10, optB88-vdW and RPBE are single points on those structures. optB88-vdW is close kin to rev-vdW-DF2, so their agreement shows little, and RPBE has no dispersion, so it binds large fragments too weakly. A star marks what is adsorbed. Each fragment is alone in its cell on a clean face, where a film that grows is crowded and rough. Energies are electronic, with no zero-point energy unless they say so. The slab is Hf40N40, with its lowest 40 atoms held, in a cell of 1.03 nm² by 25 Å, with a dipole correction. Its k-mesh is 2×2 shifted for structures and 3×3 for energies, which are extrapolated from a Gaussian smearing of 0.2 eV. Each energy had a search for lower electronic states. rev-vdW-DF2's also tested for a magnet, and the other methods have spin only where it found one. Wavenumbers are with the slab held still, so by the reduced mass the stretch of a bond to one of its atoms is too low, by up to about half where that atom is much the lighter. Reactants and products are each at their lowest found, and apart, from runs that aren't among those timed here. Atoms count as bonded within 1.22 times the sum of their covalent radii plus 0.1 Å, and hollows of different stacking aren't told apart.", "search": "The learned potential PET-MAD began 18 scans and 40 guesses with the bonds half made, and refined the lowest, which it also tried at 24 other places. Another learned potential climbed from 32 copies of the lowest tops. DFT tried 2 of the lowest paths, and a lower one may exist. Moves between sites and conformers are taken to be faster than the step. One calculator jumped between all these structures, which is the likely cause of any warning on its trajectory's energy.", "known_errors": ["Against 15 barriers of small molecules on Ru, Rh, Ir and NiAl, derived from measurements (three are those of functionals that match molecular beams, one of them RPBE), the mean absolute error was 0.41 eV (46% of the mean size) in rev-vdW-DF2, 0.50 (55%) in r²SCAN+rVV10, 0.35 (39%) in optB88-vdW and 0.16 (18%) in RPBE. On average rev-vdW-DF2 put the 7 from the gas 0.56 eV (77%) too low, the 5 splittings on the surface 0.29 eV (31%) too low and the 3 recombinations 0.28 eV (22%) too high. In rev-vdW-DF2, 29 differences between them of over 0.2 eV (0.87 on average) were 58% off, and 86% had the right sign. So rev-vdW-DF2 missed our pass mark (0.2 eV and 25%, with differences under 50% off and 85% right in sign). RPBE met it. Trends between faces are barely tested. No measured case had a halogen, a precursor or a large ligand, or was on Mo or a silicide.", "In all 26 whole reactions that were checked against tabulated enthalpies (of metal halides, carbonyls and RuO₄), all four methods put the way from the gaseous precursor to the film too far uphill, by a mean 1.6 to 1.9 eV a molecule (47% to 57% of the mean size). Their spread doesn't show this error, and how it's shared among the steps is unknown.", "A random 162 steps were searched again on PET-MAD alone, about three times as hard and from another seed. In rev-vdW-DF2 its top was over 0.1 eV lower (about 14% of a typical barrier) in 24, and that much higher in 11. Only 10 of the lower ones were converged saddles that lead to the products, and those were at most 0.5 eV lower.", "As a test of the program alone, VASP made r²SCAN+rVV10 single points on the same structures for 1099 steps of smaller fragments without spin. Its barriers differed from our DFT code's by a mean 0.004 eV (0.6% of their mean size), and by at most 0.03."], "outcome": "The top is a saddle that was converged on DFT's forces, with a negative curvature along its mode. DFT relaxations from its two sides gave the structures before and after it. Those could stop at 0.05 eV/Å, so either may be a shelf and no true minimum.", "top_above_the_reactants_eV": {"rev-vdW-DF2": 0.58, "r²SCAN+rVV10": 0.56, "optB88-vdW": 0.58, "RPBE": 0.63, "range": "0.07 eV, 12% of their mean size (0.02 eV without RPBE)"}, "reaction_energy_eV": {"rev-vdW-DF2": -0.95, "r²SCAN+rVV10": -1.25, "optB88-vdW": -1.11, "RPBE": -1.03, "range": "0.30 eV, 28% of their mean size (0.30 eV without RPBE)", "signs": "agree"}, "rates": {"about": "By transition-state theory, at kT/h over the highest in free energy of the top and the two sides, with no tunnelling, diffusion or count of equivalent paths. Where two fragments meet, a constant is per site, and is to be multiplied by both coverages. The adsorbate's atoms vibrate harmonically on a rigid slab, with imaginary modes and those under 50 cm⁻¹ raised to that, which understates the entropy of what is loosely bound.", "°C": [200, 300, 400], "forward": {"rev-vdW-DF2_zero_point_change_to_the_top_eV": -0.17, "rev-vdW-DF2_prefactor_over_the_top_at_300_°C_per_s": "6.6e+11", "log10_rate_constant_per_s": {"rev-vdW-DF2": [7.4, 8.2, 8.7], "r²SCAN+rVV10": [7.6, 8.3, 8.9], "optB88-vdW": [7.4, 8.1, 8.7], "RPBE": [6.9, 7.7, 8.4], "range": [0.7, 0.6, 0.5], "range_without_RPBE": [0.2, 0.2, 0.2]}}, "backward": {"rev-vdW-DF2_zero_point_change_to_the_top_eV": 0.0, "rev-vdW-DF2_prefactor_over_the_top_at_300_°C_per_s": "6.1e+12", "log10_rate_constant_per_s": {"rev-vdW-DF2": [-3.6, -0.7, 1.3], "r²SCAN+rVV10": [-6.6, -3.2, -0.8], "optB88-vdW": [-5.3, -2.1, 0.1], "RPBE": [-4.9, -1.8, 0.4], "range": [3.0, 2.5, 2.1], "range_without_RPBE": [3.0, 2.5, 2.1]}}}, "in_rev-vdW-DF2": {"apart": {"Hf(NH3)F2*": "Hf to 4 Hf and 1 N; F to 1 Hf (×2)", "Hf(NH2)F2*": "Hf to 4 Hf and 1 N; F to 1 Hf; N to 1 Hf", "H*": "H to 1 Hf"}, "along_the_path": {"before": {"eV_against_the_top_on_the_structures_mesh": -0.55, "parting_N4–H6_Å": 1.03, "bonded": "Hf to 4 Hf and 1 N; F to 1 Hf (×2)"}, "top": {"eV_against_the_top_on_the_structures_mesh": 0.0, "parting_N4–H6_Å": 1.37, "bonded": "Hf to 4 Hf and 1 N; F to 1 Hf (×2)"}, "after": {"eV_against_the_top_on_the_structures_mesh": -1.98, "parting_N4–H6_Å": 3.54, "bonded": "Hf to 4 Hf and 1 N; F to 1 Hf (×2); H to 1 Hf"}}, "at_the_top": {"bonds_to_the_slab_Å": {"Hf1–N(s)": [2.11], "Hf1–Hf(s)": [3.09, 3.18, 3.18, 3.27], "F2–Hf(s)": [2.24], "F3–Hf(s)": [2.24]}, "own_bonds_Å": {"Hf1–F2": 2.06, "Hf1–F3": 2.06, "Hf1–N4": 2.19, "N4–H5": 1.02, "Hf1–H6": 2.0, "N4–H7": 1.02}, "bader_charge_e": -0.35, "bader_charges_e": {"Hf1": 1.67, "F2": -0.79, "F3": -0.79, "N4": -1.14, "H5": 0.37, "H6": -0.04, "H7": 0.37}, "work_function_eV": {"clean": 2.87, "with_it": 2.86}, "d_band_centre_of_the_bonded_atoms_when_clean_eV": 1.44, "largest_move_of_a_slab_atom_Å": 0.12, "wavenumbers_cm-1": "1235i 66 68 86 129 143 147 158 261 294 382 426 434 463 475 694 1136 1417 1516 3385 3484", "structure_Å": "Hf1 0.00 0.00 2.10; F2 -1.82 0.97 2.16; F3 1.87 -0.87 2.16; N4 -0.57 -1.16 3.86; H5 -1.48 -1.11 4.33; H6 -0.86 -1.72 2.64; H7 0.01 -1.85 4.33; Hf(s) 1.10 2.20 -0.07; Hf(s) 2.14 -0.94 -0.06; Hf(s) -2.04 1.14 -0.07; Hf(s) -1.00 -1.99 -0.04; N(s) 0.05 0.10 -0.02"}}, "run_times": ["a search for a fragment's poses with the learned potential PET-MAD (87 atoms): 332 s on 16 vCPUs (AMD EPYC).", "a search for a step's saddles with the learned potential PET-MAD (87 atoms): 1,425 s on 16 vCPUs (Intel Xeon).", "rev-vdW-DF2 search for a saddle and its ends in our DFT code, with the learned potential PET-MAD choosing the steps (87 atoms): 1,694 s on 16 vCPUs (Intel Xeon).", "rev-vdW-DF2 relaxation of a slab in our DFT code (80 atoms): 41 s on 16 vCPUs (AMD EPYC).", "rev-vdW-DF2 single point on a slab in our DFT code, with a search for lower electronic states, 3 runs (80 to 87 atoms): 50 to 1,518 s each on 16 vCPUs (AMD EPYC, Intel Xeon).", "r²SCAN+rVV10 single point on a slab in our DFT code, with a search for lower electronic states, 2 runs (80 to 87 atoms): 185 to 419 s each on 16 vCPUs (AMD EPYC, Intel Xeon).", "optB88-vdW single point on a slab in our DFT code, with a search for lower electronic states, 2 runs (80 to 87 atoms): 68 to 195 s each on 16 vCPUs (AMD EPYC, Intel Xeon).", "RPBE single point on a slab in our DFT code, with a search for lower electronic states, 2 runs (80 to 87 atoms): 60 to 144 s each on 16 vCPUs (AMD EPYC, Intel Xeon).", "searches for saddles and their ends with a learned potential, and not DFT (87 atoms): 13 s on one shared H100.", "rev-vdW-DF2 force constants of an adsorbate by finite differences in our DFT code, 2 runs (87 atoms): 363 to 851 s each on 16 vCPUs (AMD EPYC, Intel Xeon)."]}